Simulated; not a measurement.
{"subject": "Diffusion of Ni along the Σ7 (321)[-111] symmetric tilt boundary of Cu (fcc)", "series": ["Solutes and the host's own atoms diffusing along the Σ7 (321)[-111] symmetric tilt boundary of Cu (fcc), in which the moving element changes", "Diffusion of Ni along grain boundaries of Cu (fcc), in which the boundary changes", "Diffusion of Ni along the Σ7 (321)[-111] symmetric tilt boundary of metals, in which the host changes"], "method": "Plane-wave PAW r²SCAN, at a cutoff of 480 eV, with no spin–orbit coupling, zero-point energy, tunnelling or entropy. The periodic cell has 200 sites and one defect, 9.1 Å from its images. Its size is fixed, as are the atoms at its second boundary, 12.2 Å away. The perfect crystal's cell has 108 sites, and meshes that are about as dense. A learned potential proposed the defect's forms and the hops between them, some of several atoms at once, within about 4.5 Å of the boundary. An optimiser of ours then relaxed on r²SCAN's forces the forms that might be lowest, and the forms and saddles of the lowest routes, aiming at 0.03 eV/Å, on 4 k-points and with a Gaussian smearing of 0.25 eV. It passed by those of the host's hops that the potential, corrected by the case's DFT results, put about 0.3 eV or more under their route's top. Hops in which atoms pass from site to site in a ring round the cell were left out. Each relaxed hop was traced from end to end, in steps that move no atom by more than about 1 Å, so a short one may have no points but its ends and its top. No frequencies were calculated. Each energy is a single point on 26 k-points, with a search for lower electronic states, extrapolated from a smearing of 0.15 eV. There the program solves a few k-points and interpolates to the rest, and the search's trials take a coarser mesh. The other methods are such single points on r²SCAN's deciding structures, on 26 k-points, scaled to their own volume of Cu: PBEsol (360 eV, lengths × 0.9964) and RPBE (360 eV, lengths × 1.0269). Lengths, charges and moments are r²SCAN's. A route is a chain of hops that carries Ni on without end, at least partly along the named direction, and its migration barrier is its highest point over that defect's lowest form. A guest and its vacancy or extra atom travel together, within about half the cell's width, so routes on which they part are left out. Each activation energy counts from the lowest state in its own cell, so where the boundary binds the mover it can have a higher one than the crystal and still carry more. An activation energy adds the cost of forming that defect from the lowest state of Ni in the same cell, with the host's atoms taken from or given to the perfect crystal.", "known_errors": "In random cases without a gap, a second search, twice as hard and on another potential, changed the easiest direction's value by 0.03 eV on average (2% of the mean value), and by over 0.1 eV in 4 of 32, and the other direction's by 0.02 eV on average (1% of the mean value), and by over 0.1 eV in 3 of 32. In tests, mostly of metals' grain boundaries, a new search in a cell of about twice the area changed the easiest direction's value by 0.15 eV on average (8% of the mean value), and by over 0.1 eV in 7 of 12, and the other direction's by 0.13 eV on average (6% of the mean value), and by over 0.1 eV in 3 of 11. One ordered boundary or interface at 0 K isn't a real one, which is more disordered and has many routes.", "lab_check": "This sort missed its lab check, of activation energies in metals. Differences between guests in one metal were off by 0.41 eV, or 148% of their measured size. Differences between metals' self-diffusion were off by 0.50 eV, or 54% of their measured size. Most guests' measurements are of the triple product, which includes segregation, and were compared with the route's top over the guest in the perfect crystal. The median of three of our higher-energy boundaries stood for a polycrystal. Each was taken in its easiest direction, though a real polycrystal needs the harder ones too.", "clean_boundary": {"method": "r²SCAN", "crystal": "fcc", "sigma": 7, "disorientation_deg": 38.21, "energy_J_m2": 0.951, "excess_volume_A": 0.25, "work_of_separation_J_m2": 2.79, "roomiest_hole_radius_A": 1.97, "roomiest_hole_radius_in_the_bulk_A": 1.79, "repeat_in_coincidence_cells": 1, "found_by": "A search of 1,609 trials on interatomic potentials, ranked by the learned PET-MAD, varied the grains' slide, the boundary's number of atoms and its repeat, at the crystal's composition. r²SCAN relaxed the lowest candidates, and this is the lowest of those that ended soundly, or the simplest that ties with it."}, "in_the_perfect_crystal": [{"defect": "Ni on a site", "searched": {"PET-MAD": {"starts": 5, "forms": 1}, "r²SCAN": {"forms": 1}}, "forms": [{"form": "A", "Ni": {"neighbours_A": {"Cu": [2.51, 2.51, 2.51, 2.51, 2.52, 2.52, 2.52, 2.52, 2.52, 2.52, 2.52, 2.52]}, "next_atom_beyond_those_A": 3.57, "Voronoi_volume_A3": 11.3, "from_the_nearest_Cu_site_A": 0.0, "Bader_charge_e": -0.08, "moment_muB": -0.0}, "over_the_lowest_form_eV": {"r²SCAN": 0.0}}], "lowest_form_over_the_lowest_state_of_Ni_here_eV": {"r²SCAN": 0.0, "PBEsol": 0.0, "RPBE": 0.0}}, {"defect": "Ni in place of Cu, with one Cu vacancy", "searched": {"PET-MAD": {"starts": 20, "forms": 6, "paths": 10}, "r²SCAN": {"forms": 6, "paths": 2}}, "forms": [{"form": "A", "Ni": {"neighbours_A": {"Cu": [2.51, 2.51, 2.51, 2.51, 2.51, 2.51, 2.51, 2.51, 2.52, 2.52, 2.52, 2.52]}, "next_atom_beyond_those_A": 3.57, "Voronoi_volume_A3": 11.2, "from_the_nearest_Cu_site_A": 0.01, "Bader_charge_e": -0.09, "moment_muB": 0.0}, "emptiest_Cu_site_before_it_was_emptied": {"neighbours_A": {"Cu": [2.53, 2.53, 2.53, 2.53, 2.53, 2.53, 2.53, 2.53, 2.53, 2.53, 2.53, 2.53]}, "next_atom_beyond_those_A": 3.58, "Voronoi_volume_A3": 11.4}, "nearest_atom_to_that_site_now_A": 2.49, "Ni_to_that_A": 3.57, "over_the_lowest_form_eV": {"r²SCAN": 0.0}}, {"form": "B", "Ni": {"neighbours_A": {"Cu": [2.51, 2.51, 2.51, 2.51, 2.51, 2.51, 2.52, 2.52, 2.52, 2.52, 2.52, 2.54]}, "next_atom_beyond_those_A": 3.57, "Voronoi_volume_A3": 11.3, "from_the_nearest_Cu_site_A": 0.0, "Bader_charge_e": -0.08, "moment_muB": 0.0}, "emptiest_Cu_site_before_it_was_emptied": {"neighbours_A": {"Cu": [2.53, 2.53, 2.53, 2.53, 2.53, 2.53, 2.53, 2.53, 2.53, 2.53, 2.53, 2.53]}, "next_atom_beyond_those_A": 3.58, "Voronoi_volume_A3": 11.4}, "nearest_atom_to_that_site_now_A": 2.49, "Ni_to_that_A": 5.06, "over_the_lowest_form_eV": {"r²SCAN": 0.04}}, {"form": "C", "Ni": {"neighbours_A": {"Cu": [2.49, 2.49, 2.49, 2.49, 2.51, 2.51, 2.51, 2.51, 2.51, 2.51, 2.51]}, "next_atom_beyond_those_A": 3.56, "Voronoi_volume_A3": 11.9, "from_the_nearest_Cu_site_A": 0.0, "Bader_charge_e": -0.08, "moment_muB": -0.0}, "emptiest_Cu_site_before_it_was_emptied": {"neighbours_A": {"Cu": [2.53, 2.53, 2.53, 2.53, 2.53, 2.53, 2.53, 2.53, 2.53, 2.53, 2.53, 2.53]}, "next_atom_beyond_those_A": 3.58, "Voronoi_volume_A3": 11.4}, "nearest_atom_to_that_site_now_A": 2.48, "Ni_to_that_A": 2.53, "over_the_lowest_form_eV": {"r²SCAN": 0.09}}], "lowest_form_over_the_lowest_state_of_Ni_here_eV": {"r²SCAN": 1.14, "PBEsol": 1.24, "RPBE": 0.99}, "main_hops": [{"hop": 1, "between_forms": ["C", "C"], "atoms_that_move_A": [["Ni", 2.52]], "Ni_at_the_top": {"neighbours_A": {"Cu": [2.33, 2.33, 2.33, 2.33, 2.69, 2.7, 2.7, 2.7]}, "next_atom_beyond_those_A": 3.3, "Voronoi_volume_A3": 14.2, "Bader_charge_e": 0.02, "moment_muB": -0.0}, "top_over_its_two_ends_eV": {"r²SCAN": [1.05, 1.05]}, "top_over_the_lowest_form_eV": {"r²SCAN": 1.14}}], "lowest_route_in_any_direction": {"hops_in_a_repeat": 5, "repeat_A": 2.53, "highest_hop": 1, "migration_barrier_eV": {"r²SCAN": 1.14, "PBEsol": 1.14, "RPBE": 0.99}}}, {"defect": "Ni as an interstitial, or on a site beside an interstitial Cu atom", "not_calculated": "The learned potential put this defect's forms, and any routes that it found, over 1 eV above another's."}], "at_the_boundary": [{"defect": "Ni on a site", "searched": {"PET-MAD": {"starts": 35, "forms": 19}, "r²SCAN": {"forms": 15}}, "forms": [{"form": "A", "Ni": {"height_A": 4.01, "neighbours_A": {"Cu": [2.47, 2.48, 2.49, 2.5, 2.51, 2.51, 2.51, 2.52, 2.52, 2.52, 2.53, 2.55]}, "next_atom_beyond_those_A": 3.54, "Voronoi_volume_A3": 11.2, "from_the_nearest_Cu_site_A": 0.01, "Bader_charge_e": -0.09, "moment_muB": 0.0}, "over_the_lowest_form_eV": {"r²SCAN": 0.0}}, {"form": "B", "Ni": {"height_A": 2.6, "neighbours_A": {"Cu": [2.34, 2.46, 2.46, 2.48, 2.48, 2.49, 2.5, 2.51, 2.54, 2.59, 2.62, 2.79]}, "next_atom_beyond_those_A": 3.51, "Voronoi_volume_A3": 11.2, "from_the_nearest_Cu_site_A": 0.01, "Bader_charge_e": -0.09, "moment_muB": 0.0}, "over_the_lowest_form_eV": {"r²SCAN": 0.04}}, {"form": "C", "Ni": {"height_A": 1.86, "neighbours_A": {"Cu": [2.46, 2.48, 2.48, 2.49, 2.54, 2.56, 2.56, 2.59, 2.6, 2.63, 2.67, 2.83]}, "next_atom_beyond_those_A": 3.13, "Voronoi_volume_A3": 12.1, "from_the_nearest_Cu_site_A": 0.02, "Bader_charge_e": -0.04, "moment_muB": 0.0}, "over_the_lowest_form_eV": {"r²SCAN": 0.09}}], "lowest_form_over_the_lowest_state_of_Ni_here_eV": {"r²SCAN": 0.0, "PBEsol": 0.0, "RPBE": 0.0}}, {"defect": "Ni in place of Cu, with one Cu vacancy", "searched": {"PET-MAD": {"starts": 292, "forms": 245, "paths": 327}, "r²SCAN": {"forms": 34, "paths": 8, "further_tops_looked_at": 9}}, "forms": [{"form": "A", "Ni": {"height_A": 3.96, "neighbours_A": {"Cu": [2.47, 2.47, 2.49, 2.5, 2.5, 2.5, 2.52, 2.52, 2.53, 2.53, 2.55, 2.6]}, "next_atom_beyond_those_A": 3.55, "Voronoi_volume_A3": 11.2, "from_the_nearest_Cu_site_A": 0.06, "Bader_charge_e": -0.09, "moment_muB": 0.0}, "emptiest_Cu_site_before_it_was_emptied": {"height_A": 0.41, "neighbours_A": {"Cu": [2.31, 2.35, 2.36, 2.4, 2.44, 2.45, 2.46, 2.48, 2.61, 2.81]}, "next_atom_beyond_those_A": 3.28, "Voronoi_volume_A3": 11.3}, "nearest_atom_to_that_site_now_A": 1.98, "Ni_to_that_A": 4.17, "over_the_lowest_form_eV": {"r²SCAN": 0.0}}, {"form": "B", "Ni": {"height_A": 1.06, "neighbours_A": {"Cu": [2.34, 2.41, 2.45, 2.45, 2.46, 2.49, 2.53, 2.54, 2.57, 2.74, 2.77]}, "next_atom_beyond_those_A": 3.11, "Voronoi_volume_A3": 11.8, "from_the_nearest_Cu_site_A": 0.08, "Bader_charge_e": -0.08, "moment_muB": -0.0}, "emptiest_Cu_site_before_it_was_emptied": {"height_A": 0.41, "neighbours_A": {"Cu": [2.31, 2.35, 2.36, 2.4, 2.44, 2.45, 2.46, 2.48, 2.61, 2.81]}, "next_atom_beyond_those_A": 3.28, "Voronoi_volume_A3": 11.3}, "nearest_atom_to_that_site_now_A": 2.0, "Ni_to_that_A": 3.52, "over_the_lowest_form_eV": {"r²SCAN": 0.1}}, {"form": "C", "Ni": {"height_A": 1.05, "neighbours_A": {"Cu": [2.33, 2.43, 2.43, 2.47, 2.48, 2.5, 2.52, 2.53, 2.56, 2.76, 2.82]}, "next_atom_beyond_those_A": 3.08, "Voronoi_volume_A3": 11.8, "from_the_nearest_Cu_site_A": 0.04, "Bader_charge_e": -0.06, "moment_muB": -0.0}, "emptiest_Cu_site_before_it_was_emptied": {"height_A": 0.41, "neighbours_A": {"Cu": [2.31, 2.35, 2.36, 2.4, 2.44, 2.45, 2.46, 2.48, 2.61, 2.81]}, "next_atom_beyond_those_A": 3.28, "Voronoi_volume_A3": 11.3}, "nearest_atom_to_that_site_now_A": 1.98, "Ni_to_that_A": 4.52, "over_the_lowest_form_eV": {"r²SCAN": 0.1}}, {"form": "D", "Ni": {"height_A": 0.95, "neighbours_A": {"Cu": [2.32, 2.43, 2.44, 2.49, 2.53, 2.53, 2.58, 2.65, 2.68]}, "next_atom_beyond_those_A": 2.98, "Voronoi_volume_A3": 13.0, "from_the_nearest_Cu_site_A": 0.2, "Bader_charge_e": -0.03, "moment_muB": -0.0}, "emptiest_Cu_site_before_it_was_emptied": {"height_A": 0.66, "neighbours_A": {"Cu": [2.36, 2.43, 2.44, 2.45, 2.45, 2.5, 2.51, 2.51, 2.61, 2.69, 2.82]}, "next_atom_beyond_those_A": 3.4, "Voronoi_volume_A3": 11.8}, "nearest_atom_to_that_site_now_A": 2.03, "Ni_to_that_A": 2.27, "over_the_lowest_form_eV": {"r²SCAN": 0.6}}, {"form": "E", "Ni": {"height_A": 0.86, "neighbours_A": {"Cu": [2.36, 2.37, 2.43, 2.44, 2.47, 2.58, 2.72, 2.73, 2.91, 2.93]}, "next_atom_beyond_those_A": 3.1, "Voronoi_volume_A3": 13.3, "from_the_nearest_Cu_site_A": 0.3, "Bader_charge_e": -0.02, "moment_muB": 0.0}, "emptiest_Cu_site_before_it_was_emptied": {"height_A": 0.66, "neighbours_A": {"Cu": [2.36, 2.43, 2.44, 2.45, 2.45, 2.5, 2.51, 2.51, 2.61, 2.69, 2.82]}, "next_atom_beyond_those_A": 3.4, "Voronoi_volume_A3": 11.8}, "nearest_atom_to_that_site_now_A": 2.0, "Ni_to_that_A": 2.21, "over_the_lowest_form_eV": {"r²SCAN": 0.63}}, {"form": "F", "Ni": {"height_A": 0.82, "neighbours_A": {"Cu": [2.29, 2.37, 2.48, 2.55, 2.56, 2.59, 2.66, 2.73, 2.74, 2.84]}, "next_atom_beyond_those_A": 2.97, "Voronoi_volume_A3": 12.8, "from_the_nearest_Cu_site_A": 1.23, "Bader_charge_e": -0.01, "moment_muB": 0.0}, "emptiest_Cu_site_before_it_was_emptied": {"height_A": 1.67, "neighbours_A": {"Cu": [2.31, 2.41, 2.44, 2.45, 2.47, 2.48, 2.49, 2.51, 2.51, 2.69, 2.79]}, "next_atom_beyond_those_A": 3.43, "Voronoi_volume_A3": 11.5}, "nearest_atom_to_that_site_now_A": 1.38, "Ni_to_that_A": 3.71, "host_atoms_well_off_their_sites": 6, "over_the_lowest_form_eV": {"r²SCAN": 0.73}}], "lowest_form_over_the_lowest_state_of_Ni_here_eV": {"r²SCAN": 0.35, "PBEsol": 0.37, "RPBE": 0.29}, "main_hops": [{"hop": 1, "between_forms": ["one that isn't listed", "E"], "atoms_that_move_A": [["Ni", 2.03]], "Ni_at_the_top": {"height_A": 0.5, "neighbours_A": {"Cu": [2.34, 2.35, 2.43, 2.45]}, "next_atom_beyond_those_A": 2.73, "Voronoi_volume_A3": 14.0, "Bader_charge_e": -0.0, "moment_muB": 0.0}, "top_over_the_lowest_form_eV": {"r²SCAN": 0.82}}, {"hop": 2, "between_forms": ["F", "D"], "atoms_that_move_A": [["Cu", 1.25], ["Ni", 1.09], ["Cu", 0.99], ["Cu", 0.93], ["Cu", 0.86]], "Ni_at_the_top": {"height_A": 0.84, "neighbours_A": {"Cu": [2.29, 2.32, 2.43, 2.55, 2.56, 2.65, 2.73, 2.76, 2.78, 2.86]}, "next_atom_beyond_those_A": 2.91, "Voronoi_volume_A3": 12.9, "Bader_charge_e": -0.02, "moment_muB": 0.0}, "top_over_its_two_ends_eV": {"r²SCAN": [0.1, 0.23]}, "top_over_the_lowest_form_eV": {"r²SCAN": 0.83}}, {"hop": 3, "between_forms": ["C", "E"], "atoms_that_move_A": [["Cu", 2.35], ["Cu", 2.3]], "Cu_at_the_top": {"height_A": 0.37, "neighbours_A": {"Cu": [2.37, 2.4, 2.45, 2.57, 2.57, 2.58, 2.65, 2.91, 2.94], "Ni": [2.83]}, "next_atom_beyond_those_A": 3.07, "Voronoi_volume_A3": 13.9, "Bader_charge_e": 0.03, "moment_muB": -0.0}, "top_over_its_two_ends_eV": {"r²SCAN": [0.74, 0.21]}, "top_over_the_lowest_form_eV": {"r²SCAN": 0.84}}, {"hop": 4, "between_forms": ["B", "C"], "atoms_that_move_A": [["Cu", 2.42], ["Cu", 2.42]], "Cu_at_the_top": {"height_A": 0.43, "neighbours_A": {"Cu": [2.25, 2.3, 2.48, 2.51, 2.54, 2.56, 2.64, 2.75, 2.83]}, "next_atom_beyond_those_A": 3.02, "Voronoi_volume_A3": 13.2, "Bader_charge_e": 0.03, "moment_muB": -0.0}, "top_over_its_two_ends_eV": {"r²SCAN": [0.76, 0.75]}, "top_over_the_lowest_form_eV": {"r²SCAN": 0.85}}], "lowest_route_along_[-111]": {"highest_hop": 4, "migration_barrier_eV": {"r²SCAN": 0.85, "PBEsol": 0.88, "RPBE": 0.76}}, "lowest_route_along_[1-45]": {"highest_hop": 4, "migration_barrier_eV": {"r²SCAN": 0.85, "PBEsol": 0.88, "RPBE": 0.76}}}, {"defect": "Ni as an interstitial, or on a site beside an interstitial Cu atom", "searched": {"PET-MAD": {"starts": 248, "forms": 46, "paths": 313}, "r²SCAN": {"forms": 27, "paths": 4, "further_tops_looked_at": 2}}, "forms": [{"form": "A", "Ni": {"height_A": 4.05, "neighbours_A": {"Cu": [2.45, 2.47, 2.48, 2.48, 2.49, 2.5, 2.52, 2.52, 2.53, 2.53, 2.54, 2.56]}, "next_atom_beyond_those_A": 3.51, "Voronoi_volume_A3": 11.1, "from_the_nearest_Cu_site_A": 0.05, "Bader_charge_e": -0.09, "moment_muB": 0.0}, "Cu_atom_farthest_off_a_site": {"height_A": 0.64, "neighbours_A": {"Cu": [2.2, 2.29, 2.3, 2.39, 2.44, 2.45, 2.47, 2.53, 2.59, 2.67]}, "next_atom_beyond_those_A": 3.12, "Voronoi_volume_A3": 10.8, "from_the_nearest_Cu_site_A": 1.49}, "Ni_to_that_A": 6.14, "host_atoms_well_off_their_sites": 1, "over_the_lowest_form_eV": {"r²SCAN": 0.0}}, {"form": "B", "Ni": {"height_A": 2.62, "neighbours_A": {"Cu": [2.32, 2.43, 2.46, 2.46, 2.49, 2.49, 2.49, 2.5, 2.55, 2.61, 2.68, 2.83]}, "next_atom_beyond_those_A": 3.52, "Voronoi_volume_A3": 11.3, "from_the_nearest_Cu_site_A": 0.03, "Bader_charge_e": -0.09, "moment_muB": 0.0}, "Cu_atom_farthest_off_a_site": {"height_A": 0.64, "neighbours_A": {"Cu": [2.2, 2.29, 2.3, 2.39, 2.44, 2.45, 2.48, 2.52, 2.58, 2.69]}, "next_atom_beyond_those_A": 3.12, "Voronoi_volume_A3": 10.8, "from_the_nearest_Cu_site_A": 1.5}, "Ni_to_that_A": 5.24, "host_atoms_well_off_their_sites": 1, "over_the_lowest_form_eV": {"r²SCAN": 0.05}}, {"form": "C", "Ni": {"height_A": 1.53, "neighbours_A": {"Cu": [2.19, 2.32, 2.33, 2.41, 2.43, 2.47, 2.47, 2.6, 2.61, 2.65]}, "next_atom_beyond_those_A": 3.23, "Voronoi_volume_A3": 11.2, "from_the_nearest_Cu_site_A": 0.73, "Bader_charge_e": -0.11, "moment_muB": -0.0}, "Cu_atom_farthest_off_a_site": {"height_A": 0.64, "neighbours_A": {"Ni": [2.19], "Cu": [2.29, 2.3, 2.39, 2.44, 2.44, 2.48, 2.52, 2.58, 2.66]}, "next_atom_beyond_those_A": 3.12, "Voronoi_volume_A3": 10.7, "from_the_nearest_Cu_site_A": 1.49}, "Ni_to_that_A": 2.19, "host_atoms_well_off_their_sites": 1, "over_the_lowest_form_eV": {"r²SCAN": 0.07}}, {"form": "D", "Ni": {"height_A": 1.71, "neighbours_A": {"Cu": [2.4, 2.44, 2.45, 2.45, 2.46, 2.47, 2.53, 2.53, 2.53, 2.59, 2.59]}, "next_atom_beyond_those_A": 3.44, "Voronoi_volume_A3": 11.5, "from_the_nearest_Cu_site_A": 0.04, "Bader_charge_e": -0.09, "moment_muB": -0.0}, "Cu_atom_farthest_off_a_site": {"height_A": 0.65, "neighbours_A": {"Cu": [2.2, 2.29, 2.3, 2.39, 2.44, 2.45, 2.48, 2.52, 2.59, 2.66]}, "next_atom_beyond_those_A": 3.11, "Voronoi_volume_A3": 10.8, "from_the_nearest_Cu_site_A": 1.5}, "Ni_to_that_A": 3.44, "host_atoms_well_off_their_sites": 1, "over_the_lowest_form_eV": {"r²SCAN": 0.08}}, {"form": "E", "Ni": {"height_A": 1.72, "neighbours_A": {"Cu": [2.29, 2.37, 2.42, 2.46, 2.47, 2.48, 2.53, 2.56, 2.57, 2.63, 2.75, 2.81]}, "next_atom_beyond_those_A": 3.32, "Voronoi_volume_A3": 11.3, "from_the_nearest_Cu_site_A": 0.17, "Bader_charge_e": -0.08, "moment_muB": 0.0}, "Cu_atom_farthest_off_a_site": {"height_A": 0.4, "neighbours_A": {"Cu": [2.24, 2.25, 2.27, 2.31, 2.34, 2.41, 2.42, 2.47, 2.72], "Ni": [2.29]}, "next_atom_beyond_those_A": 3.22, "Voronoi_volume_A3": 9.9, "from_the_nearest_Cu_site_A": 1.85}, "Ni_to_that_A": 2.29, "host_atoms_well_off_their_sites": 1, "over_the_lowest_form_eV": {"r²SCAN": 0.46}}], "lowest_form_over_the_lowest_state_of_Ni_here_eV": {"r²SCAN": 0.48, "PBEsol": 0.51, "RPBE": 0.43}, "main_hops": [{"hop": 1, "between_forms": ["C", "D"], "atoms_that_move_A": [["Ni", 2.5], ["Cu", 2.44], ["Cu", 1.47], ["Cu", 1.45]], "Ni_at_the_top": {"height_A": 1.41, "neighbours_A": {"Cu": [2.24, 2.34, 2.35, 2.37, 2.41, 2.56, 2.61, 2.66, 2.74]}, "next_atom_beyond_those_A": 2.9, "Voronoi_volume_A3": 12.0, "Bader_charge_e": -0.07, "moment_muB": 0.0}, "top_over_its_two_ends_eV": {"r²SCAN": [0.71, 0.7]}, "top_over_the_lowest_form_eV": {"r²SCAN": 0.78}}, {"hop": 2, "between_forms": ["one that isn't listed", "E"], "atoms_that_move_A": [["Cu", 2.22], ["Cu", 1.9]], "Cu_at_the_top": {"height_A": 0.97, "neighbours_A": {"Cu": [2.25, 2.25, 2.34, 2.36, 2.48, 2.49, 2.51]}, "next_atom_beyond_those_A": 2.88, "Voronoi_volume_A3": 12.4, "Bader_charge_e": 0.03, "moment_muB": 0.0}, "top_over_the_lowest_form_eV": {"r²SCAN": 0.8}}, {"hop": 3, "between_forms": ["E", "D"], "atoms_that_move_A": [["Cu", 2.3], ["Cu", 2.07]], "Cu_at_the_top": {"height_A": 0.51, "neighbours_A": {"Cu": [2.28, 2.31, 2.32, 2.34, 2.36, 2.55, 2.68], "Ni": [2.5]}, "next_atom_beyond_those_A": 2.89, "Voronoi_volume_A3": 11.8, "Bader_charge_e": -0.02, "moment_muB": -0.0}, "top_over_its_two_ends_eV": {"r²SCAN": [0.42, 0.81]}, "top_over_the_lowest_form_eV": {"r²SCAN": 0.89}}], "lowest_route_along_[-111]": {"hops_in_a_repeat": 4, "repeat_A": {"[-111]": 2.06, "[1-45]": 3.86}, "highest_hop": 3, "migration_barrier_eV": {"r²SCAN": 0.89, "PBEsol": 0.92, "RPBE": 0.77}}, "lowest_route_along_[1-45]": {"hops_in_a_repeat": 4, "repeat_A": {"[-111]": 2.06, "[1-45]": 3.86}, "highest_hop": 3, "migration_barrier_eV": {"r²SCAN": 0.89, "PBEsol": 0.92, "RPBE": 0.77}}}], "result": {"in the perfect crystal": {"carried_in_r²SCAN_by": "Ni in place of Cu, with one Cu vacancy", "activation_energy_eV": {"r²SCAN": 2.28, "PBEsol": 2.38, "RPBE": 1.98}}, "along [-111]": {"carried_in_r²SCAN_by": "Ni in place of Cu, with one Cu vacancy", "activation_energy_eV": {"r²SCAN": 1.2, "PBEsol": 1.26, "RPBE": 1.05}}, "along [1-45]": {"carried_in_r²SCAN_by": "Ni in place of Cu, with one Cu vacancy", "activation_energy_eV": {"r²SCAN": 1.2, "PBEsol": 1.26, "RPBE": 1.05}}, "segregation_energy_eV_negative_if_bound": {"r²SCAN": 0.0, "PBEsol": 0.0, "RPBE": 0.0}, "easiest_top_over_the_lowest_state_in_the_perfect_crystal_eV": {"r²SCAN": 1.2, "PBEsol": 1.26, "RPBE": 1.05}, "easiest_direction_less_the_perfect_crystal_eV": {"r²SCAN": -1.08, "PBEsol": -1.12, "RPBE": -0.93}, "agreement": "The methods agree on the sign. In r²SCAN, PBEsol and RPBE the activation energy is lower along the boundary. They span 0.19 eV, or 17% of the largest.", "with_the_segregation_energy_counted": {"about": "That difference plus the segregation energy is the change in the activation energy of the flux of Ni, while it's dilute and in equilibrium with the perfect crystal. A strongly bound one soon fills its sites, and then gains less.", "easiest_direction_less_the_perfect_crystal_eV": {"r²SCAN": -1.08, "PBEsol": -1.12, "RPBE": -0.93}, "agreement": "The methods agree on the sign. In r²SCAN, PBEsol and RPBE that flux has a lower activation energy along the boundary. They span 0.19 eV, or 17% of the largest."}, "log10_rates": {"about": "The common logarithm of (kT/h) exp(−E/kT), per second, with that activation energy as E. The prefactor is assumed, and entropies and correlation are left out, so it may be off by a few powers of ten.", "at_100_C": {"easiest direction": {"r²SCAN": -3.3, "PBEsol": -4.1, "RPBE": -1.3, "spread": 2.8}, "perfect crystal": {"r²SCAN": -17.9, "PBEsol": -19.3, "RPBE": -13.9, "spread": 5.4}}, "at_400_C": {"easiest direction": {"r²SCAN": 4.2, "PBEsol": 3.7, "RPBE": 5.3, "spread": 1.6}, "perfect crystal": {"r²SCAN": -3.9, "PBEsol": -4.7, "RPBE": -1.7, "spread": 3.0}}}}, "structures": {"of": "Ni in place of Cu, with one Cu vacancy, at the boundary, relaxed in r²SCAN", "cell_A": [[8.2576, -3.8621, 0.0], [8.2576, 7.7243, 0.0], [0.0, 0.0, 24.3917]], "boundary_at_z_A": 12.2, "symbols": "Cu Cu Cu Cu Cu Cu Cu Cu Cu Cu Cu Cu Cu Cu Cu Cu Cu Cu Cu Cu Cu Cu Cu Cu Cu Cu Cu Cu Cu Cu Cu Cu Cu Cu Cu Cu Cu Cu Cu Cu Cu Cu Cu Cu Cu Cu Cu Cu Cu Cu Cu Cu Cu Cu Cu Cu Cu Cu Cu Cu Cu Cu Cu Cu Cu Cu Cu Cu Cu Cu Cu Cu Cu Cu Cu Cu Cu Cu Cu Cu Cu Cu Cu Cu Cu Cu Cu Cu Cu Cu Cu Cu Cu Cu Cu Cu Cu Cu Cu Cu Cu Cu Cu Cu Cu Cu Cu Cu Cu Cu Cu Cu Cu Cu Cu Cu Cu Cu Cu Cu Cu Cu Cu Cu Cu Cu Cu Cu Cu Cu Cu Cu Cu Cu Cu Cu Cu Cu Cu Cu Cu Cu Cu Cu Cu Cu Cu Cu Cu Cu Cu Cu Cu Cu Cu Cu Cu Cu Cu Cu Cu Cu Cu Cu Cu Cu Cu Cu Cu Cu Cu Cu Cu Cu Cu Cu Cu Cu Cu Cu Cu Cu Cu Cu Cu Cu Cu Cu Cu Cu Cu Cu Cu Cu Cu Cu Cu Cu Ni", "lowest_form_A": [[3.16, 2.96, 0.66], [1.23, 4.42, 1.05], [1.23, 1.7, 1.67], [-0.83, 3.09, 1.84], [2.9, 2.94, 22.71], [2.79, 5.34, 23.58], [-1.18, 4.05, 23.87], [0.8, 2.63, 23.99], [9.36, 2.96, 0.66], [7.43, 4.42, 1.05], [7.43, 1.7, 1.67], [5.36, 3.09, 1.84], [9.1, 2.94, 22.71], [8.98, 5.34, 23.58], [5.01, 4.05, 23.87], [6.99, 2.63, 23.99], [7.29, 6.82, 0.66], [5.36, 8.28, 1.05], [5.36, 5.57, 1.67], [3.3, 6.95, 1.84], [7.03, 6.8, 22.71], [6.92, 9.2, 23.58], [2.94, 7.92, 23.87], [4.93, 6.49, 23.99], [13.49, 6.82, 0.66], [11.56, 8.28, 1.05], [11.56, 5.57, 1.67], [9.49, 6.95, 1.84], [13.23, 6.8, 22.71], [13.11, 9.2, 23.58], [9.14, 7.92, 23.87], [11.12, 6.49, 23.99], [3.3, 4.54, 2.52], [1.25, 5.95, 3.01], [1.21, 3.45, 3.43], [-0.84, 4.78, 3.95], [-0.83, 2.33, 4.39], [3.27, 3.71, 4.92], [1.21, 5.1, 5.38], [1.21, 2.61, 5.85], [-0.86, 3.98, 6.32], [3.25, 5.37, 6.82], [1.2, 6.77, 7.27], [1.19, 4.25, 7.76], [-0.86, 3.15, 8.72], [3.22, 4.56, 9.27], [1.18, 5.97, 9.59], [1.18, 3.37, 10.13], [-0.91, 4.79, 10.52], [-0.76, 2.41, 11.43], [3.18, 3.69, 11.66], [1.2, 5.12, 11.77], [-1.08, 4.74, 12.86], [0.89, 3.29, 13.22], [0.85, 6.01, 13.86], [2.9, 4.59, 14.03], [-1.2, 3.16, 14.69], [0.86, 1.77, 15.15], [0.85, 4.27, 15.6], [2.91, 2.91, 16.02], [2.89, 5.38, 16.55], [-1.22, 4.0, 17.08], [0.85, 2.63, 17.53], [0.84, 5.12, 18.0], [2.9, 3.74, 18.46], [-1.22, 2.36, 18.98], [0.84, 0.96, 19.43], [0.84, 3.47, 19.93], [0.84, 5.96, 20.38], [2.9, 4.58, 20.88], [-1.21, 3.16, 21.44], [0.83, 1.77, 21.78], [0.84, 4.36, 22.32], [9.49, 4.55, 2.51], [7.44, 5.94, 3.02], [7.4, 3.45, 3.42], [5.35, 4.78, 3.96], [5.35, 2.33, 4.39], [9.47, 3.73, 4.9], [7.4, 5.1, 5.39], [7.4, 2.61, 5.82], [5.32, 3.97, 6.34], [9.45, 5.38, 6.83], [7.4, 6.77, 7.29], [7.38, 4.25, 7.78], [7.38, 1.78, 8.19], [5.3, 3.13, 8.75], [9.41, 4.58, 9.26], [7.39, 5.98, 9.6], [7.35, 3.35, 10.17], [5.3, 4.79, 10.52], [5.33, 2.37, 11.5], [9.4, 3.7, 11.68], [7.4, 5.12, 11.78], [5.08, 4.76, 12.85], [7.04, 3.29, 13.21], [7.02, 6.02, 13.86], [9.07, 4.61, 14.04], [4.97, 3.15, 14.65], [7.03, 1.78, 15.2], [7.03, 4.27, 15.6], [9.1, 2.94, 16.14], [9.09, 5.4, 16.55], [4.96, 3.99, 17.05], [7.03, 2.63, 17.56], [7.03, 5.12, 18.0], [9.09, 3.76, 18.5], [4.97, 2.36, 18.98], [7.03, 0.96, 19.46], [7.03, 3.47, 19.94], [7.04, 5.96, 20.37], [9.09, 4.59, 20.9], [4.98, 3.16, 21.44], [7.02, 1.77, 21.79], [7.03, 4.36, 22.32], [7.43, 8.4, 2.51], [5.38, 9.81, 3.01], [5.34, 7.31, 3.43], [3.29, 8.65, 3.96], [3.29, 6.2, 4.4], [7.41, 7.58, 4.91], [5.35, 8.96, 5.39], [5.33, 6.48, 5.84], [3.27, 7.85, 6.34], [7.41, 9.24, 6.83], [5.33, 10.64, 7.27], [5.33, 8.13, 7.78], [5.31, 5.64, 8.2], [3.26, 7.01, 8.74], [7.38, 8.46, 9.28], [5.33, 9.86, 9.61], [5.31, 7.25, 10.15], [3.23, 8.68, 10.52], [3.35, 6.27, 11.39], [7.32, 7.56, 11.68], [5.34, 9.01, 11.78], [3.0, 8.7, 12.86], [4.95, 7.18, 13.21], [4.94, 9.92, 13.86], [7.0, 8.5, 14.04], [2.9, 7.05, 14.66], [4.94, 5.64, 15.18], [4.97, 8.15, 15.59], [7.03, 6.81, 16.13], [7.04, 9.25, 16.56], [2.91, 7.88, 17.06], [4.96, 6.49, 17.54], [4.97, 8.98, 18.0], [7.04, 7.61, 18.49], [2.91, 6.22, 18.97], [4.96, 4.82, 19.44], [4.96, 7.33, 19.94], [4.97, 9.82, 20.37], [7.03, 8.45, 20.9], [2.92, 7.02, 21.43], [4.95, 5.63, 21.78], [4.97, 8.22, 22.32], [13.62, 8.41, 2.5], [11.57, 9.8, 3.02], [11.53, 7.31, 3.43], [9.48, 8.65, 3.97], [9.49, 6.2, 4.4], [13.59, 7.58, 4.89], [11.54, 8.96, 5.4], [11.53, 6.48, 5.84], [9.48, 7.85, 6.36], [13.58, 9.23, 6.81], [11.51, 10.61, 7.33], [11.52, 8.14, 7.83], [11.51, 5.66, 8.22], [9.47, 7.03, 8.77], [13.55, 8.44, 9.26], [11.52, 7.3, 10.28], [9.47, 8.68, 10.56], [9.53, 6.27, 11.41], [13.52, 7.6, 11.7], [11.54, 9.79, 9.78], [9.18, 8.61, 12.86], [11.27, 7.34, 12.94], [11.26, 9.79, 13.55], [13.28, 8.49, 14.07], [9.12, 7.02, 14.64], [11.14, 5.68, 15.16], [11.2, 8.15, 15.48], [13.23, 6.81, 16.14], [13.22, 9.26, 16.56], [9.12, 7.87, 17.04], [11.16, 6.5, 17.53], [11.17, 8.98, 17.95], [13.22, 7.62, 18.5], [9.1, 6.22, 18.97], [11.16, 4.83, 19.44], [11.16, 7.34, 19.93], [11.16, 9.82, 20.36], [13.22, 8.45, 20.9], [9.11, 7.02, 21.43], [11.15, 5.63, 21.78], [11.16, 8.22, 22.32], [1.21, 1.78, 8.24]], "top_of_the_easiest_route_A": [[3.16, 2.96, 0.66], [1.23, 4.42, 1.05], [1.23, 1.7, 1.67], [-0.83, 3.09, 1.84], [2.9, 2.94, 22.71], [2.79, 5.34, 23.58], [-1.18, 4.05, 23.87], [0.8, 2.63, 23.99], [9.36, 2.96, 0.66], [7.43, 4.42, 1.05], [7.43, 1.7, 1.67], [5.36, 3.09, 1.84], [9.1, 2.94, 22.71], [8.98, 5.34, 23.58], [5.01, 4.05, 23.87], [6.99, 2.63, 23.99], [7.29, 6.82, 0.66], [5.36, 8.28, 1.05], [5.36, 5.57, 1.67], [3.3, 6.95, 1.84], [7.03, 6.8, 22.71], [6.92, 9.2, 23.58], [2.94, 7.92, 23.87], [4.93, 6.49, 23.99], [13.49, 6.82, 0.66], [11.56, 8.28, 1.05], [11.56, 5.57, 1.67], [9.49, 6.95, 1.84], [13.23, 6.8, 22.71], [13.11, 9.2, 23.58], [9.14, 7.92, 23.87], [11.12, 6.49, 23.99], [3.3, 4.54, 2.51], [1.26, 5.95, 3.01], [1.23, 3.45, 3.42], [-0.82, 4.79, 3.95], [-0.81, 2.34, 4.39], [3.3, 3.72, 4.91], [1.25, 5.11, 5.38], [1.25, 2.62, 5.84], [-0.81, 4.0, 6.32], [3.3, 5.37, 6.83], [1.25, 6.78, 7.28], [1.24, 4.27, 7.77], [1.27, 1.79, 8.23], [-0.82, 3.18, 8.73], [3.27, 4.53, 9.28], [1.28, 5.99, 9.61], [1.22, 3.35, 10.15], [-0.79, 4.88, 10.52], [-0.79, 2.42, 11.37], [3.25, 3.56, 11.7], [1.3, 5.05, 11.79], [-1.34, 4.67, 12.79], [0.74, 5.94, 13.83], [2.82, 4.54, 14.0], [-1.25, 3.16, 14.7], [0.8, 1.78, 15.18], [0.8, 4.25, 15.6], [2.87, 2.9, 16.04], [2.85, 5.38, 16.52], [-1.26, 4.0, 17.08], [0.81, 2.62, 17.54], [0.81, 5.11, 17.99], [2.88, 3.73, 18.46], [-1.25, 2.35, 18.99], [0.81, 0.95, 19.44], [0.82, 3.46, 19.93], [0.83, 5.95, 20.37], [2.88, 4.57, 20.88], [-1.22, 3.16, 21.44], [0.81, 1.76, 21.79], [0.83, 4.36, 22.32], [9.5, 4.55, 2.5], [7.45, 5.95, 3.01], [7.42, 3.46, 3.41], [5.37, 4.78, 3.95], [5.38, 2.34, 4.39], [9.5, 3.73, 4.89], [7.44, 5.11, 5.36], [7.43, 2.62, 5.81], [5.37, 3.98, 6.33], [9.51, 5.39, 6.8], [7.45, 6.79, 7.26], [7.44, 4.3, 7.72], [7.43, 1.8, 8.18], [5.37, 3.18, 8.75], [9.49, 4.61, 9.22], [7.44, 6.03, 9.61], [7.49, 3.48, 10.04], [5.32, 4.98, 10.48], [5.61, 2.7, 11.28], [9.39, 3.66, 11.69], [7.4, 5.11, 11.79], [5.03, 4.86, 12.83], [6.99, 3.29, 13.24], [6.95, 6.06, 13.84], [9.01, 4.59, 14.04], [4.9, 3.14, 14.6], [6.96, 1.76, 15.18], [6.98, 4.26, 15.58], [9.05, 2.93, 16.1], [9.03, 5.37, 16.57], [4.93, 3.99, 17.03], [7.0, 2.62, 17.55], [6.99, 5.09, 18.0], [9.06, 3.74, 18.49], [4.95, 2.36, 18.99], [7.01, 0.96, 19.45], [7.01, 3.46, 19.94], [7.01, 5.95, 20.38], [9.07, 4.58, 20.9], [4.98, 3.15, 21.44], [7.01, 1.76, 21.79], [7.02, 4.36, 22.32], [7.44, 8.41, 2.51], [5.39, 9.81, 3.01], [5.36, 7.31, 3.42], [3.31, 8.65, 3.96], [3.32, 6.2, 4.39], [7.44, 7.6, 4.89], [5.38, 8.96, 5.37], [5.37, 6.48, 5.81], [3.32, 7.84, 6.33], [7.45, 9.25, 6.82], [5.38, 10.65, 7.24], [5.39, 8.12, 7.75], [5.37, 5.68, 8.18], [3.34, 7.01, 8.75], [7.45, 8.47, 9.27], [5.4, 9.81, 9.52], [5.35, 7.42, 10.25], [3.26, 8.66, 10.54], [3.36, 6.27, 11.37], [7.3, 7.6, 11.7], [4.96, 9.99, 11.76], [2.94, 8.7, 12.86], [5.03, 7.42, 12.93], [4.91, 9.79, 14.01], [6.99, 8.48, 14.11], [2.87, 7.0, 14.57], [4.88, 5.64, 15.13], [4.92, 8.06, 15.62], [6.99, 6.77, 16.14], [6.98, 9.23, 16.58], [2.86, 7.84, 17.05], [4.92, 6.46, 17.55], [4.93, 8.94, 18.02], [6.99, 7.59, 18.5], [2.88, 6.2, 18.97], [4.94, 4.8, 19.45], [4.94, 7.31, 19.95], [4.95, 9.81, 20.38], [7.01, 8.44, 20.9], [2.91, 7.01, 21.44], [4.93, 5.62, 21.79], [4.96, 8.22, 22.32], [13.63, 8.41, 2.5], [11.58, 9.81, 3.02], [11.55, 7.32, 3.42], [9.51, 8.66, 3.96], [9.51, 6.21, 4.38], [13.63, 7.6, 4.89], [11.58, 8.97, 5.39], [11.57, 6.48, 5.82], [9.52, 7.86, 6.33], [13.63, 9.25, 6.82], [11.57, 10.62, 7.32], [11.59, 8.13, 7.8], [11.57, 5.64, 8.19], [9.51, 7.04, 8.73], [13.62, 8.43, 9.32], [11.61, 9.76, 9.76], [11.54, 7.23, 10.18], [9.54, 8.66, 10.59], [9.52, 6.25, 11.37], [12.63, 8.57, 11.83], [9.1, 8.65, 12.87], [11.11, 7.24, 13.15], [11.15, 9.74, 13.63], [13.17, 8.39, 14.22], [9.05, 7.02, 14.66], [11.06, 5.62, 15.2], [11.12, 8.11, 15.59], [13.18, 6.78, 16.22], [13.18, 9.25, 16.59], [9.06, 7.85, 17.06], [11.11, 6.47, 17.57], [11.13, 8.97, 17.99], [13.19, 7.61, 18.53], [9.06, 6.21, 18.99], [11.13, 4.81, 19.45], [11.13, 7.32, 19.95], [11.15, 9.82, 20.37], [13.2, 8.45, 20.91], [9.1, 7.02, 21.44], [11.13, 5.62, 21.79], [11.15, 8.22, 22.32], [0.75, 3.31, 13.24]]}, "run_times": ["search for forms and paths on the learned potential PET-MAD, 24 runs (107 to 201 atoms): 1 to 5,309 s each on 8 vCPUs (AMD EPYC, AMD EPYC 9755).", "search for forms and paths on the learned potential PET-MAD, 2 runs (199 to 201 atoms): 2,443 to 3,365 s each on 16 vCPUs (Intel Xeon 6975P-C, Intel Xeon Platinum 8375C).", "force constants on the learned potential PET-MAD, from which DFT's optimiser starts, 49 runs (199 to 201 atoms): 74 to 443 s each on 8 vCPUs (AMD EPYC 9755).", "r²SCAN relaxations of forms, paths and saddles in the DFT code, 50 runs (199 to 201 atoms): 21 to 179 s each on one H100.", "r²SCAN single point, with a search for lower electronic states, in the DFT code, 22 runs (199 to 201 atoms): 52 to 93 s each on one H100.", "PBEsol stresses of the perfect crystal, for its lattice, in the DFT code (1 atoms): 4 s on 16 vCPUs (AMD EPYC).", "PBEsol single point, with a search for lower electronic states, in the DFT code, 9 runs (199 to 201 atoms): 31 to 38 s each on one H100.", "RPBE stresses of the perfect crystal, for its lattice, in the DFT code (1 atoms): 5 s on 16 vCPUs (AMD EPYC).", "RPBE single point, with a search for lower electronic states, in the DFT code, 8 runs (199 to 201 atoms): 37 to 45 s each on one H100.", "RPBE single point, with a search for lower electronic states, in the DFT code, 5 runs (107 to 200 atoms): 22 to 35 s each on one H200.", "r²SCAN relaxations of forms, paths and saddles in the DFT code, 8 runs (107 to 108 atoms): 525 to 1,811 s each on 8 vCPUs (AMD EPYC, Intel Xeon).", "r²SCAN single point, with a search for lower electronic states, in the DFT code, 5 runs (107 to 108 atoms): 26 to 34 s each on one H200.", "PBEsol single point, with a search for lower electronic states, in the DFT code, 4 runs (107 to 108 atoms): 20 to 27 s each on one H200.", "r²SCAN single point, with a search for lower electronic states, in the DFT code (108 atoms): 338 s on 16 vCPUs (AMD EPYC).", "PBEsol single point, with a search for lower electronic states, in the DFT code (108 atoms): 311 s on 8 vCPUs (AMD EPYC).", "RPBE single point, with a search for lower electronic states, in the DFT code (108 atoms): 339 s on 8 vCPUs (AMD EPYC)."]}